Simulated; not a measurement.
{"series": "Core levels after adsorption of compounds of Al on bare NiSi(010), in the setting Pnma, whose b is the shortest axis", "what_changes": "the ligands", "about": "These values are gathered from the members' own records, and the series may have further members that aren't given here. A pair of members is compared in the methods that have both. The methods disagree on it if two put it in opposite orders, each by more than any stated margin, and it's otherwise too close to tell if one is within that margin. Signs are counted likewise. A percentage is null where the mean size is within the margin. Agreement between methods doesn't show that they're right.", "quantities": [{"quantity": "Al 2p3/2 binding energy from the Fermi level, in eV", "methods_and_checks": ["Plane-wave PAW DFT in VASP 6.6.1, as the difference of total energies with and without a core hole, corrected on a surface for the hole's periodic images. Each functional takes the same structure, which r²SCAN+rVV10 in our DFT code relaxed, mostly from a learned potential's proposal. Each element's binding energies are tied to one measured line, so the functionals' agreement on their size shows little, and it's their changes between members that test them. The runs have a frozen core, and on our test molecules r²SCAN's 2p shifts of Al, Si, P and S were on average 6 to 7% larger than all-electron PySCF's, by up to 0.6 eV, and some metals' were off by as large a share or more. A small shift whose initial- and final-state parts nearly cancel can be off by a larger one. A member with unlike atoms of an element gives the sort that its note names. Unless the quantity names an element, that atom can be of another element from one member to the next, as the one that binds comes first. Outside metals each face has its own zero, its vacuum level, so a change of binding energy between faces includes that of their potentials, and spectra wouldn't show it as it stands. Members can differ in their site and coverage, and their own records have the known errors."], "members": [{"member": "AlCl3", "note": "2p3/2 of Al in AlCl3, bonded to 3 Cl, and to Si of the surface; its sort is unchecked against measurements", "r²SCAN": 74.15, "RPBE": 74.07, "PBEsol": 73.99}, {"member": "AlMeCl2", "note": "2p3/2 of Al in AlMeCl2, bonded to C and 2 Cl, and to Si of the surface; its sort is unchecked against measurements", "r²SCAN": 73.53, "RPBE": 73.51, "PBEsol": 73.45}, {"member": "AlHMe2", "note": "2p3/2 of Al in AlHMe2, bonded to H and 2 C, and to Si of the surface; its own record has a doubt; its sort is unchecked against measurements", "r²SCAN": 72.55, "RPBE": 72.58, "PBEsol": 72.54}, {"member": "AlMe2Cl", "note": "2p3/2 of Al in AlMe2Cl, bonded to 2 C and Cl, and to 2 Ni of the surface; its sort is unchecked against measurements", "r²SCAN": 73.2, "RPBE": 73.2, "PBEsol": 73.16}, {"member": "AlMe3", "note": "2p3/2 of Al in AlMe3, bonded to 3 C, and to 2 Ni of the surface; its sort is unchecked against measurements", "r²SCAN": 72.9, "RPBE": 72.92, "PBEsol": 72.86}, {"member": "AlH3(NMe3)", "note": "2p3/2 of Al in AlH3(NMe3), bonded to 3 H and N, and to 2 Ni and Si of the surface; its sort is unchecked against measurements", "r²SCAN": 73.88, "RPBE": 73.85, "PBEsol": 73.74}, {"member": "AlMe2(OiPr)", "note": "2p3/2 of Al in AlMe2(OiPr), bonded to O and 2 C, and to 2 Ni of the surface; its sort is unchecked against measurements", "r²SCAN": 73.13, "RPBE": 73.15, "PBEsol": 73.08}, {"member": "AlEt3", "note": "2p3/2 of Al in AlEt3, bonded to 3 C, and to 2 Ni of the surface; its sort is unchecked against measurements", "r²SCAN": 72.27, "RPBE": 72.33, "PBEsol": 72.27}], "agreement": {"margin": 0.1, "all methods": {"on_each_member's_sign": {"agree": 8, "disagree": 0}, "on_each_pair's_order": {"agree": 27, "disagree": 0, "too_close_to_tell": 1}}, "RPBE against r²SCAN": {"on_each_member's_sign": {"agree": 8, "disagree": 0}, "on_each_pair's_order": {"agree": 27, "disagree": 0, "too_close_to_tell": 1}, "mean_difference": 0.0, "mean_absolute_difference_as_percent_of_the_mean_size": 0.0, "mean_absolute_difference_in_changes_between_members_as_percent_of_their_mean_size": 6.5}, "PBEsol against r²SCAN": {"on_each_member's_sign": {"agree": 8, "disagree": 0}, "on_each_pair's_order": {"agree": 27, "disagree": 0, "too_close_to_tell": 1}, "mean_difference": -0.065, "mean_absolute_difference_as_percent_of_the_mean_size": 0.1, "mean_absolute_difference_in_changes_between_members_as_percent_of_their_mean_size": 8.7}}}, {"quantity": "shift of the named atom's line from the free molecule's, in eV", "methods_and_checks": ["Plane-wave PAW DFT in VASP 6.6.1, as the difference of total energies with and without a core hole, corrected on a surface for the hole's periodic images. Each functional takes the same structure, which r²SCAN+rVV10 in our DFT code relaxed, mostly from a learned potential's proposal. Each element's binding energies are tied to one measured line, so the functionals' agreement on their size shows little, and it's their changes between members that test them. The runs have a frozen core, and on our test molecules r²SCAN's 2p shifts of Al, Si, P and S were on average 6 to 7% larger than all-electron PySCF's, by up to 0.6 eV, and some metals' were off by as large a share or more. A small shift whose initial- and final-state parts nearly cancel can be off by a larger one. A member with unlike atoms of an element gives the sort that its note names. Unless the quantity names an element, that atom can be of another element from one member to the next, as the one that binds comes first. Outside metals each face has its own zero, its vacuum level, so a change of binding energy between faces includes that of their potentials, and spectra wouldn't show it as it stands. Members can differ in their site and coverage, and their own records have the known errors."], "members": [{"member": "AlCl3", "note": "2p3/2 of Al in AlCl3, bonded to 3 Cl, and to Si of the surface; counted from free AlCl3's Al bonded to 3 Cl; its sort is unchecked against measurements", "r²SCAN": -3.77, "RPBE": -3.79, "PBEsol": -3.68}, {"member": "AlMeCl2", "note": "2p3/2 of Al in AlMeCl2, bonded to C and 2 Cl, and to Si of the surface; counted from free AlMeCl2's Al bonded to C and 2 Cl; its sort is unchecked against measurements", "r²SCAN": -3.29, "RPBE": -3.31, "PBEsol": -3.2}, {"member": "AlHMe2", "note": "2p3/2 of Al in AlHMe2, bonded to H and 2 C, and to Si of the surface; counted from free AlHMe2's Al bonded to H and 2 C; its own record has a doubt; its sort is unchecked against measurements", "r²SCAN": -2.53, "RPBE": -2.63, "PBEsol": -2.5}, {"member": "AlMe2Cl", "note": "2p3/2 of Al in AlMe2Cl, bonded to 2 C and Cl, and to 2 Ni of the surface; counted from free AlMe2Cl's Al bonded to 2 C and Cl; its sort is unchecked against measurements", "r²SCAN": -2.54, "RPBE": -2.59, "PBEsol": -2.48}, {"member": "AlMe3", "note": "2p3/2 of Al in AlMe3, bonded to 3 C, and to 2 Ni of the surface; counted from free AlMe3's Al bonded to 3 C; its sort is unchecked against measurements", "r²SCAN": -1.73, "RPBE": -1.83, "PBEsol": -1.73}, {"member": "AlH3(NMe3)", "note": "2p3/2 of Al in AlH3(NMe3), bonded to 3 H and N, and to 2 Ni and Si of the surface; counted from free AlH3(NMe3)'s Al bonded to 3 H and N; its sort is unchecked against measurements", "r²SCAN": 0.12, "RPBE": -0.07, "PBEsol": 0.04}, {"member": "AlMe2(OiPr)", "note": "2p3/2 of Al in AlMe2(OiPr), bonded to O and 2 C, and to 2 Ni of the surface; counted from free AlMe2(OiPr)'s Al bonded to O and 2 C; its sort is unchecked against measurements", "r²SCAN": -1.59, "RPBE": -1.66, "PBEsol": -1.56}, {"member": "AlEt3", "note": "2p3/2 of Al in AlEt3, bonded to 3 C, and to 2 Ni of the surface; counted from free AlEt3's Al bonded to 3 C; its sort is unchecked against measurements", "r²SCAN": -1.91, "RPBE": -1.98, "PBEsol": -1.87}], "agreement": {"margin": 0.1, "all methods": {"on_each_member's_sign": {"agree": 7, "disagree": 0, "too_close_to_tell": 1}, "on_each_pair's_order": {"agree": 27, "disagree": 0, "too_close_to_tell": 1}}, "RPBE against r²SCAN": {"on_each_member's_sign": {"agree": 7, "disagree": 0, "too_close_to_tell": 1}, "on_each_pair's_order": {"agree": 27, "disagree": 0, "too_close_to_tell": 1}, "mean_difference": -0.0775, "mean_absolute_difference_as_percent_of_the_mean_size": 3.5, "mean_absolute_difference_in_changes_between_members_as_percent_of_their_mean_size": 4.5}, "PBEsol against r²SCAN": {"on_each_member's_sign": {"agree": 7, "disagree": 0, "too_close_to_tell": 1}, "on_each_pair's_order": {"agree": 27, "disagree": 0, "too_close_to_tell": 1}, "mean_difference": 0.0325, "mean_absolute_difference_as_percent_of_the_mean_size": 2.4, "mean_absolute_difference_in_changes_between_members_as_percent_of_their_mean_size": 4.5}}}, {"quantity": "Cl 2p3/2 binding energy from the Fermi level, in eV", "methods_and_checks": ["Plane-wave PAW DFT in VASP 6.6.1, as the difference of total energies with and without a core hole, corrected on a surface for the hole's periodic images. Each functional takes the same structure, which r²SCAN+rVV10 in our DFT code relaxed, mostly from a learned potential's proposal. Each element's binding energies are tied to one measured line, so the functionals' agreement on their size shows little, and it's their changes between members that test them. The runs have a frozen core, and on our test molecules r²SCAN's 2p shifts of Al, Si, P and S were on average 6 to 7% larger than all-electron PySCF's, by up to 0.6 eV, and some metals' were off by as large a share or more. A small shift whose initial- and final-state parts nearly cancel can be off by a larger one. A member with unlike atoms of an element gives the sort that its note names. Unless the quantity names an element, that atom can be of another element from one member to the next, as the one that binds comes first. Outside metals each face has its own zero, its vacuum level, so a change of binding energy between faces includes that of their potentials, and spectra wouldn't show it as it stands. Members can differ in their site and coverage, and their own records have the known errors."], "members": [{"member": "AlCl3", "note": "2p3/2 of Cl in AlCl3, bonded to Al, and to Si of the surface; its sort is unchecked against measurements", "r²SCAN": 199.52, "RPBE": 199.47, "PBEsol": 199.49}, {"member": "AlMeCl2", "note": "2p3/2 of Cl in AlMeCl2, bonded to Al, and to Si of the surface; its sort is unchecked against measurements", "r²SCAN": 199.51, "RPBE": 199.47, "PBEsol": 199.48}, {"member": "AlMe2Cl", "note": "2p3/2 of Cl in AlMe2Cl, bonded to Al, and to Si of the surface; its sort is unchecked against measurements", "r²SCAN": 199.41, "RPBE": 199.38, "PBEsol": 199.41}], "agreement": {"margin": 0.1, "all methods": {"on_each_member's_sign": {"agree": 3, "disagree": 0}, "on_each_pair's_order": {"agree": 0, "disagree": 0, "too_close_to_tell": 3}}, "RPBE against r²SCAN": {"on_each_member's_sign": {"agree": 3, "disagree": 0}, "on_each_pair's_order": {"agree": 0, "disagree": 0, "too_close_to_tell": 3}, "mean_difference": -0.04, "mean_absolute_difference_as_percent_of_the_mean_size": 0.0, "mean_absolute_difference_in_changes_between_members_as_percent_of_their_mean_size": null}, "PBEsol against r²SCAN": {"on_each_member's_sign": {"agree": 3, "disagree": 0}, "on_each_pair's_order": {"agree": 0, "disagree": 0, "too_close_to_tell": 3}, "mean_difference": -0.02, "mean_absolute_difference_as_percent_of_the_mean_size": 0.0, "mean_absolute_difference_in_changes_between_members_as_percent_of_their_mean_size": null}}}, {"quantity": "shift from the substrate's own line, of a surface atom that the species has changed, in eV", "methods_and_checks": ["Plane-wave PAW DFT in VASP 6.6.1, as the difference of total energies with and without a core hole, corrected on a surface for the hole's periodic images. Each functional takes the same structure, which r²SCAN+rVV10 in our DFT code relaxed, mostly from a learned potential's proposal. Each element's binding energies are tied to one measured line, so the functionals' agreement on their size shows little, and it's their changes between members that test them. The runs have a frozen core, and on our test molecules r²SCAN's 2p shifts of Al, Si, P and S were on average 6 to 7% larger than all-electron PySCF's, by up to 0.6 eV, and some metals' were off by as large a share or more. A small shift whose initial- and final-state parts nearly cancel can be off by a larger one. A member with unlike atoms of an element gives the sort that its note names. Unless the quantity names an element, that atom can be of another element from one member to the next, as the one that binds comes first. Outside metals each face has its own zero, its vacuum level, so a change of binding energy between faces includes that of their potentials, and spectra wouldn't show it as it stands. Members can differ in their site and coverage, and their own records have the known errors."], "members": [{"member": "AlCl3", "note": "2p3/2 of surface Ni bonded to 4 Si, and to Cl of the species; its sort is unchecked against measurements", "r²SCAN": -0.84, "RPBE": -0.83, "PBEsol": -0.81}, {"member": "AlMeCl2", "note": "2p3/2 of surface Ni bonded to 4 Si, and to Cl of the species; its sort is unchecked against measurements", "r²SCAN": -0.85, "RPBE": -0.83, "PBEsol": -0.82}, {"member": "AlHMe2", "note": "2p3/2 of surface Si bonded to 4 Ni and Si, and to Al of the species; its own record has a doubt; its sort is unchecked against measurements", "r²SCAN": -0.85, "RPBE": -0.82, "PBEsol": -0.77}, {"member": "AlMe2Cl", "note": "2p3/2 of surface Ni bonded to 4 Si, and to C and Al of the species; its sort is unchecked against measurements", "r²SCAN": -0.61, "RPBE": -0.6, "PBEsol": -0.58}, {"member": "AlMe3", "note": "2p3/2 of surface Ni bonded to 5 Si, and to C and Al of the species; its sort is unchecked against measurements", "r²SCAN": -0.74, "RPBE": -0.71, "PBEsol": -0.69}, {"member": "AlH3(NMe3)", "note": "2p3/2 of surface Ni bonded to H and 5 Si, and to Al of the species; its sort is unchecked against measurements", "r²SCAN": -0.55, "RPBE": -0.51, "PBEsol": -0.49}, {"member": "AlMe2(OiPr)", "note": "2p3/2 of surface Ni bonded to 4 Si, and to C and Al of the species; its sort is unchecked against measurements", "r²SCAN": -0.84, "RPBE": -0.81, "PBEsol": -0.79}, {"member": "AlEt3", "note": "2p3/2 of surface Ni bonded to 4 Si, and to C and Al of the species; its sort is unchecked against measurements", "r²SCAN": -0.52, "RPBE": -0.51, "PBEsol": -0.5}], "agreement": {"margin": 0.1, "all methods": {"on_each_member's_sign": {"agree": 8, "disagree": 0}, "on_each_pair's_order": {"agree": 16, "disagree": 0, "too_close_to_tell": 12}}, "RPBE against r²SCAN": {"on_each_member's_sign": {"agree": 8, "disagree": 0}, "on_each_pair's_order": {"agree": 17, "disagree": 0, "too_close_to_tell": 11}, "mean_difference": 0.0225, "mean_absolute_difference_as_percent_of_the_mean_size": 3.1, "mean_absolute_difference_in_changes_between_members_as_percent_of_their_mean_size": 8.3}, "PBEsol against r²SCAN": {"on_each_member's_sign": {"agree": 8, "disagree": 0}, "on_each_pair's_order": {"agree": 16, "disagree": 0, "too_close_to_tell": 12}, "mean_difference": 0.0437, "mean_absolute_difference_as_percent_of_the_mean_size": 6.0, "mean_absolute_difference_in_changes_between_members_as_percent_of_their_mean_size": 14.1}}}, {"quantity": "C 1s binding energy from the Fermi level, in eV", "methods_and_checks": ["Plane-wave PAW DFT in VASP 6.6.1, as the difference of total energies with and without a core hole, corrected on a surface for the hole's periodic images. Each functional takes the same structure, which r²SCAN+rVV10 in our DFT code relaxed, mostly from a learned potential's proposal. Each element's binding energies are tied to one measured line, so the functionals' agreement on their size shows little, and it's their changes between members that test them. The runs have a frozen core, and on our test molecules r²SCAN's 2p shifts of Al, Si, P and S were on average 6 to 7% larger than all-electron PySCF's, by up to 0.6 eV, and some metals' were off by as large a share or more. A small shift whose initial- and final-state parts nearly cancel can be off by a larger one. A member with unlike atoms of an element gives the sort that its note names. Unless the quantity names an element, that atom can be of another element from one member to the next, as the one that binds comes first. Outside metals each face has its own zero, its vacuum level, so a change of binding energy between faces includes that of their potentials, and spectra wouldn't show it as it stands. Members can differ in their site and coverage, and their own records have the known errors."], "members": [{"member": "AlMeCl2", "note": "1s of C in AlMeCl2, bonded to 3 H and Al; its own record has a doubt; its sort is unchecked against measurements", "r²SCAN": 283.54, "RPBE": 283.64, "PBEsol": 283.62}, {"member": "AlHMe2", "note": "1s of C in AlHMe2, bonded to 3 H and Al; its own record has a doubt; its sort is unchecked against measurements", "r²SCAN": 283.19, "RPBE": 283.28, "PBEsol": 283.28}, {"member": "AlMe2Cl", "note": "1s of C in AlMe2Cl, bonded to 3 H and Al, and to Ni of the surface; its sort is unchecked against measurements", "r²SCAN": 283.58, "RPBE": 283.64, "PBEsol": 283.68}, {"member": "AlMe3", "note": "1s of C in AlMe3, bonded to 3 H and Al, and to Ni of the surface; the mean of 1 at 283.55 and 1 at 283.74 in r²SCAN; its sort is unchecked against measurements", "r²SCAN": 283.65, "RPBE": 283.71, "PBEsol": 283.77}, {"member": "AlH3(NMe3)", "note": "1s of C in AlH3(NMe3), bonded to 3 H and N; its own record has a doubt; its sort is unchecked against measurements. With a hole in every cell the work function is under 2 eV, so the species probably draws too many electrons.", "r²SCAN": 287.58, "RPBE": 287.44, "PBEsol": 287.39}, {"member": "AlMe2(OiPr)", "note": "1s of C in AlMe2(OiPr), bonded to 3 H and Al, and to Ni of the surface; its sort is unchecked against measurements", "r²SCAN": 283.61, "RPBE": 283.67, "PBEsol": 283.7}, {"member": "AlEt3", "note": "1s of C in AlEt3, bonded to 2 H, C and Al, and to Ni of the surface; its sort is unchecked against measurements", "r²SCAN": 283.67, "RPBE": 283.73, "PBEsol": 283.81}], "agreement": {"margin": 0.1, "all methods": {"on_each_member's_sign": {"agree": 7, "disagree": 0}, "on_each_pair's_order": {"agree": 11, "disagree": 0, "too_close_to_tell": 10}}, "RPBE against r²SCAN": {"on_each_member's_sign": {"agree": 7, "disagree": 0}, "on_each_pair's_order": {"agree": 11, "disagree": 0, "too_close_to_tell": 10}, "mean_difference": 0.0414, "mean_absolute_difference_as_percent_of_the_mean_size": 0.0, "mean_absolute_difference_in_changes_between_members_as_percent_of_their_mean_size": 5.8}, "PBEsol against r²SCAN": {"on_each_member's_sign": {"agree": 7, "disagree": 0}, "on_each_pair's_order": {"agree": 13, "disagree": 0, "too_close_to_tell": 8}, "mean_difference": 0.0614, "mean_absolute_difference_as_percent_of_the_mean_size": 0.0, "mean_absolute_difference_in_changes_between_members_as_percent_of_their_mean_size": 8.0}}}]}